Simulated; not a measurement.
{"formula": "Sc3Mg2Cu3", "space_group": "Immm", "property": "relaxed structure and formation energy", "method": {"name": "r²SCAN", "program": "dft", "known_error": "On alloys and other crystals with few anions or none in our tests, it missed measured formation enthalpies by 0.05 eV per atom and volumes by 1.5% on average. Its competing phases and elements may have used any of our builds. Put on one zero, their energies agreed within 0.13 meV per atom in nine of ten, but about one magnetic run in fifty ended in another state."}, "notes": ["A learned potential took the relaxation's first steps, and DFT finished it. No distortion of lower symmetry was looked for, except any that an order of spins or orbitals brings, so the crystal may be unstable against one.", "The hull is built from a list of measured and predicted phases of these elements, in the same method. Most of those were relaxed by a learned potential and then loosely by DFT, which in a few left the potential's cell as it was.", "In our tests the cohesive energies of 22 transition metals missed by 0.4 eV per atom on average, and a compound carries its elements' errors in proportion.", "The states at the Fermi level are averaged over about 0.1 eV.", "A label such as Sc1 counts that element's sites, in the structure's order.", "The formation energy is relative to hcp Sc (ferromagnetic in r²SCAN, unlike the real metal; the moments lower that metal by about 40 meV per Sc atom), hcp Mg and fcc Cu.", "Our list of phases has no other structure of this formula, so none was compared."], "values": {"formation_energy_eV_per_atom": -0.164, "energy_above_hull_meV_per_atom": 47, "cohesive_energy_eV_per_atom": 3.56, "band_gap_eV": 0.0, "states_at_fermi_level_per_eV_per_atom": 0.66, "unenhanced_sommerfeld_coefficient_mJ_per_K2_per_mol_of_atoms": 1.54, "density_g_per_cm3": 4.26, "volume_Å3_per_atom": 18.22, "magnetic_order": "none", "dimensions_of_bonding": 3, "is_polar": false, "nearest_neighbours_Å": {"Mg–Cu": 2.7, "Sc–Cu": 2.73}, "neighbours": {"Sc1": "8 Cu (4 at 2.73 and 4 at 2.85 Å) and 6 Sc (2 at 3.21 and 4 at 3.26 Å)", "Sc2": "6 Cu (2 at 2.76 and 4 at 2.85 Å), 4 Mg (2 at 3.19 and 2 at 3.38 Å) and 4 Sc (2 at 3.21 and 2 at 3.26 Å)", "Mg": "2 Cu at 2.70 Å (73° apart), 6 Mg (4 at 2.98 and 2 at 3.21 Å) and 4 Sc (2 at 3.19 and 2 at 3.38 Å)", "Cu1": "8 Sc (4 at 2.76 and 4 at 2.85 Å) and 6 Cu (2 at 3.21 and 4 at 3.24 Å)", "Cu2": "2 Mg at 2.70 Å, 6 Sc (2 at 2.73 and 4 at 2.85 Å) and 4 Cu (2 at 3.21 and 2 at 3.24 Å)"}, "lowest_mixture_of_other_formulas": [{"formula": "Sc2MgCu2", "space_group": "P4/mbm", "share_of_atoms": 0.893, "formation_energy_eV_per_atom": -0.224, "structure_is_by_analogy": true}, {"formula": "ScMg4Cu", "space_group": "Cmmm", "share_of_atoms": 0.107, "formation_energy_eV_per_atom": -0.1, "structure_is_by_analogy": true}], "energy_above_that_mixture_meV_per_atom": 47}, "structure": {"cell": {"a": 3.205, "b": 4.725, "c": 19.247}, "sites": [["Sc", "2a", 0, 0, 0], ["Sc", "4j", 0.5, 0, 0.383], ["Mg", "4i", 0, 0, 0.2281], ["Cu", "2c", 0.5, 0.5, 0], ["Cu", "4j", 0.5, 0, 0.115]], "relaxed_in": "r²SCAN", "before_relaxation": {"source": "a calculated one from the Alexandria database", "space_group": "Immm", "cell": {"a": 3.223, "b": 4.757, "c": 19.32}, "sites": [["Sc", "2a", 0, 0, 0], ["Sc", "4j", 0.5, 0, 0.3822], ["Mg", "4i", 0, 0, 0.2291], ["Cu", "2c", 0.5, 0.5, 0], ["Cu", "4j", 0.5, 0, 0.1157]]}}, "notes_on_the_results": {"notes": ["No lower state came from starting with parallel or opposed spins."]}, "run_times": {"relaxation_and_ground_state": ["The learned potential PET-MAD, first guess at the structure, which DFT may not use (8 atoms): 17 s on 4 vCPUs (AMD EPYC).", "r²SCAN single point, 8 runs (8 atoms): from 10 s (288 k-points, light settings) to 30 s (288 k-points, spin-polarised, light settings) on 4 vCPUs (AMD EPYC), summing to 2.3 min.", "r²SCAN single point, 4 runs (16 atoms, spin-polarised, light settings): from 12 s (144 k-points) to 17 s (120 k-points) on 16 vCPUs (AMD EPYC), summing to 61 s.", "r²SCAN relaxation, 2 runs (8 atoms): 10 s (336 k-points, 5 steps) and 13 s (640 k-points, 4 steps) on 16 vCPUs (AMD EPYC).", "r²SCAN single point with band energies (8 atoms, 336 k-points, bands at 286 k-points): 11 s on 16 vCPUs (AMD EPYC).", "Together these used 36 vCPU-minutes."]}}